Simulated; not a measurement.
{"formula": "Sc3Rh4Si4", "space_group": "Immm", "property": "optical response and colour of a metal", "method": {"name": "r²SCAN", "program": "dft", "known_error": "In our tests on 21 metals, its reflectance near 633 nm missed the measured one by 4 percentage points in the median, but by 19 to 28 in copper, TiN and AuAl₂, and in an earlier test by 38 in VN."}, "notes": ["The spectrum is that of independent particles, without local fields or spin–orbit coupling. The free electrons' damping isn't calculated, but taken as 0.1 eV. The transitions between bands are smeared by 0.1 eV, and their lifetimes, which would smooth peaks and dips, are left out.", "A reflectance is a flat surface's at normal incidence, and the colour is that of its mirror reflection in daylight. They and ε are means over polarisations. The film is free-standing and has that mean ε, and the sunlight is AM1.5G. The sphere is far smaller than the wavelength, and a value for a range is a mean over photon energy.", "The lowest plasmon is taken as the first energy at which ε₁ rises through zero with an ε₂ under 2, or under 5 if that zero is sharp. The strongest peak of energy loss can lie far higher. Over 8 eV ε₁ often grazes zero, so the plasmon can be many eV wide, and another zero could have counted. Its energy hasn't been tested against measurement."], "structure": {"cell": {"a": 3.835, "b": 6.88, "c": 12.95}, "sites": [["Sc", "2a", 0, 0, 0], ["Sc", "4j", 0.5, 0, 0.3752], ["Rh", "8l", 0, 0.3006, 0.3287], ["Si", "4h", 0, 0.1803, 0.5], ["Si", "4i", 0, 0, 0.2202]], "relaxed_in": "r²SCAN", "starting_structure": "a calculated one from the Open Quantum Materials Database"}, "values": {"unscreened_plasma_energy_of_free_electrons_eV": 3.31, "least_unscreened_plasma_energy_over_polarisations_eV": 2.75, "polarisation_of_plasmon_and_onset": "along a", "lowest_plasmon_eV": 18.53, "interband_onset_eV": null, "reflectance_percent": {"450 nm": 49, "550 nm": 49, "633 nm": 53, "650 nm": 52}, "permittivity_at_633_nm": {"ε1": 2.9, "ε2": 21}, "interband_ε2": {"0.5 eV": 33, "0.75 eV": 33, "1 eV": 29, "1.25 eV": 30, "1.5 eV": 24, "2 eV": 20, "3 eV": 15, "5 eV": 8.1}, "colour_CIELAB": {"L*": 76, "a*": 2, "b*": 0, "C*": 2}, "sunlight_absorbed_by_an_opaque_piece_percent": 46, "daylight_through_a_10_nm_film_percent": 25, "width_of_hyperbolic_range_eV": 0.0, "absorption_of_a_small_sphere_in_water_um2_per_um3": {"400 to 700 nm": 15, "700 to 1350 nm": 5.1}, "mean_interband_ε2_from_800_to_2500_nm": 29}, "ground_state": {"method": "r²SCAN", "program": "dft", "energy_above_hull_meV_per_atom": 49, "magnetic_order": "none"}, "notes_on_the_results": {"notes": ["The free electrons' plasma energy is 3.31 eV (4.2 along a, 2.8 along b and 2.8 along c). The plasmon is given for light polarised along a, where the crystal conducts best. That polarisation's ε₁ first rises through zero at 1.39 eV, but with an ε₂ of 23 that is too damped to count as a plasmon. The lowest zero that is sharp, or has little loss, is the plasmon at 18.53 eV.", "For light polarised along a, the ε₂ of the transitions between bands is already over 1 at 0.3 eV, the lowest energy that is looked at, so no onset is given. A clear window, in which it stays under 1 just above the plasmon, is looked for only where the plasmon lies under 5 eV.", "The absorption of a small sphere of it in water has no strong, clear peak between 0.5 and 5 eV, but rises to 54 μm² per μm³ by 5 eV. The sphere's plasmon needs ε₁ near −3.5 and a small ε₂.", "From 3.14 eV to 7.10 eV, ε₁ is negative for one polarisation and positive for another, and that is the widest of several such stretches. But to count as hyperbolic it has to be larger in size than ε₂ in both, and no such range is 0.05 eV wide. Within that stretch it comes nearest at 4.38 eV, where ε is 1.1 + 8.7i along a, 1.5 + 6.9i along b and −1.8 + 8.6i along c."]}, "run_times": {"this_property": ["r²SCAN single point with independent-particle optics (11 atoms, 432 k-points, 148 bands, k·p interpolation between the k-points): 2.8 min on 4 vCPUs (AMD EPYC)."]}}